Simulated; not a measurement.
{"subject": "Diffusion of one Mo adatom on monolayer MoS₂ under 1.5% of biaxial tension", "series": ["Adatoms on monolayer MoS₂ under 1.5% of biaxial tension, in which the adatom changes", "Mo adatoms on monolayer MoS₂, under strain, in which the biaxial strain changes"], "substrate": "The cell has Mo₁₆S₃₂ and one adatom, in 12.88 × 12.88 Å at 60°, and is 18.6 Å high. The sheet is free-standing, with no atom held, and its unstrained r²SCAN+rVV10 lattice constant is 3.172 Å. The clean slab was relaxed in each semilocal method, also from one random shake, which found nothing lower by over 0.02 eV.", "method": {"r²SCAN+rVV10": "Plane-wave PAW in the DFT code, with a cutoff of 450 eV (the middle of a smooth one), 2 × 2 k-points centred on Γ, Gaussian smearing of 0.01 eV extrapolated to zero, and a dipole correction. Spin is collinear, with a free moment. Each site and saddle is converged to 0.03 eV/Å on DFT's own forces, and each saddle's DFT curvature along its path is negative or nearly zero, unless a doubt says otherwise. Forces had an SCF tolerance of 1e-6 eV an atom, which is looser than the default. Each energy had the default, and the program's search for lower electronic states.", "rev-vdW-DF2": "Converged in the same way at its own lattice constant (-0.1%), with a cutoff of 420 eV. Its points began at r²SCAN+rVV10's, and it had no search of its own for other sites or paths.", "PBEsol": "Converged in the same way at its own lattice constant (-1.0%), with a cutoff of 420 eV. Its points began at r²SCAN+rVV10's, and it had no search of its own for other sites or paths.", "HSE06+D3(BJ)": "Single points on r²SCAN+rVV10's structures, at 420 eV, with the search for lower electronic states. D3 has its published weights, under which its coefficients can jump along a path, so the barriers are HSE06's without it. Only each route's highest saddle was repeated.", "search": "The learned potential PET-MAD-S v1.6.0 and then PET-OMat-S v1.0.0, corrected to this case's 43 r²SCAN+rVV10 points, proposed the structures. From 6 unlike places it found 3 sites and traced 3 paths between sites. Exchange with the surface's atoms isn't covered. Every energy here is DFT's, but which sites a saddle joins, and the stability of each point in other directions, rest on that corrected potential.", "left_out": "The energies have no zero-point or thermal part, and no spin–orbit coupling. The cell is neutral, and the surface has no defects but those named."}, "known_errors": ["Against 87 measured barriers on flat faces, mostly of metals, r²SCAN+rVV10's median error is 26% (0.08 eV), more often too high than too low, which misses our mark of 20%. Between cases that share an adatom or a substrate and differ by over 0.1 eV, it has the right order in 169 of 186 pairs, with a mean error of 47% of the mean difference. The measurements have errors too, and those of different laboratories sometimes differ severalfold. Only 9 of them aren't on metals (Ge(001), Si(001), TiO2(110), graphene), and there the median error is 31% (0.09 eV), or 26% in PBEsol.", "Against 26 measured adsorption energies of metal atoms, nearly all on metals, r²SCAN+rVV10's median error is 26% (0.53 eV; always guessing the measured median gives 15%), and it binds too strongly in 21. That misses our mark of 10%.", "A harder search from other starts, begun on another potential, was made for 10 random cases of this sort. It changed 1 of 8 barriers by over 0.03 eV (+0.03 eV), and 1 more had a value in only one of the searches. Rearranged structures are only met by chance, and it met one over 0.1 eV below the usual search's lowest in none of those cases. In one its lowest site was 0.4 eV (15%) higher.", "In 5 random cases on sheets, a wider cell changed barriers by a mean of 0.01 eV (2% of their mean size) and at most 0.02 eV, and adsorption energies by a mean of 0.03 eV (1% of their mean size) and at most 0.08 eV. In 1 case the larger cell gave no barrier."], "meanings": "An adsorption energy is from the clean slab and the free atom, and is negative where the atom binds. A barrier for hopping is the highest saddle on the lowest route that was found from the adatom's lowest site to a copy of it, less that site's energy. A structure counts as rearranged, and not as a site, if an atom of the slab has left its place, or if the adatom lies over 2 Å below where it would touch the slab from above (by covalent radii).", "doubts": ["Some of these results are doubtful; see the notes after them."], "energies_eV": {"barrier for hopping, in the easiest direction": {"r²SCAN+rVV10": 0.326, "HSE06": 0.274}, "adsorption energy": {"r²SCAN+rVV10": -1.327, "HSE06+D3(BJ)": -1.656}, "adsorption energy in the rearranged structure": {"r²SCAN+rVV10": -2.401}}, "agreement_between_methods": ["The barrier for hopping spans 0.599 eV among these 4 methods, or 111% of their mean size.", "The adsorption energy spans 0.749 eV among these 4 methods, or 43% of their mean size.", "They agree on the sign of each energy that more than one of them gives."], "rates_per_second": {"about": "At 25, 100, 250 and 400 °C, for crossing one copy of that saddle from the site that its barrier counts from, by transition-state theory with no tunnelling or recrossing. Every method takes r²SCAN+rVV10's prefactors, which treat the adatom alone, on a held slab, as a quantum harmonic oscillator. The prefactors haven't been checked against measurements, and an error of 0.1 eV in a barrier changes a rate 49-fold at 25 °C and 5.6-fold at 400 °C.", "hopping, in the easiest direction": {"prefactor": "1.7e13, 1.7e13, 1.7e13, 1.7e13 (from vibrations of 4.0, 4.7 and 5.5 THz at the site, and 2.4 and 2.7 THz across the saddle)", "r²SCAN+rVV10": "5.4e7, 6.7e8, 1.2e10, 6.0e10", "rev-vdW-DF2": "3.5e1, 7.7e3, 3.6e6, 1.1e8", "PBEsol": "3.0e-2, 2.7e1, 6.5e4, 4.8e6", "HSE06": "4.1e8, 3.4e9, 3.8e10, 1.5e11", "fastest_over_slowest": "1.3e10, 1.2e8, 5.9e5, 3.1e4"}}, "routes_in_r²SCAN+rVV10": {"barrier for hopping, in the easiest direction": "Routes of this height span the whole plane. On the corrected potential one of them has 2 moves, of 1.7 and 1.9 Å, and advances by (-1.6, 2.8) Å."}, "sites_and_saddles_in_r²SCAN+rVV10": {"lowest site": {"place": "the site above Mo", "nearest_neighbours_A": "1 S at 2.27, 1 S at 2.37, 1 S at 2.38, 1 Mo at 2.80", "height_over_the_clean_slab's_outermost_atom_A": 1.24, "most_displaced_atom_of_the_slab": "S, by 0.49 Å", "adatom's_Bader_charge_e": 0.92, "adatom's_Hirshfeld_moment_muB": 2.91, "cell's_moment_muB": 4.0, "highest_filled_and_lowest_empty_level_at_the_sampled_k_points_from_the_vacuum_eV": {"r²SCAN+rVV10": [-4.69, -3.96], "HSE06+D3(BJ)": [-4.9, -3.71]}, "atoms_around_the_adatom_A": "Mo 0.00 0.00 0.00; S 1.78 1.03 -0.94; S -0.19 -2.03 -1.22; S -1.85 0.85 -1.22; Mo -0.23 -0.13 -2.78; S 3.07 -1.96 -1.23; S -0.17 3.64 -1.23; S -3.40 -1.96 -1.28; Mo 3.09 -0.08 -2.73; Mo 1.47 2.72 -2.74"}, "saddle of the hop": {"energy_over_the_lowest_site_eV": 0.326, "place": "0.8 Å from a hexagon's centre", "nearest_neighbours_A": "2 S at 2.55", "height_over_the_clean_slab's_outermost_atom_A": 1.98, "most_displaced_atom_of_the_slab": "S, by 0.04 Å", "adatom's_Bader_charge_e": 0.56, "adatom's_Hirshfeld_moment_muB": 4.76, "cell's_moment_muB": 6.0, "highest_filled_and_lowest_empty_level_at_the_sampled_k_points_from_the_vacuum_eV": {"r²SCAN+rVV10": [-4.39, -4.13], "HSE06+D3(BJ)": [-4.22, -3.83]}, "adatom's_rough_share_of_the_motion_along_the_path": 0.97, "atoms_around_the_adatom_A": "Mo 0.00 0.00 0.00; S 1.63 -0.14 -1.95; S -1.64 -0.14 -1.95; S 0.00 2.63 -1.97; S 0.00 -2.95 -1.96; Mo 0.00 -1.08 -3.50"}, "other site 1": {"energy_over_the_lowest_site_eV": 0.252, "place": "a hexagon's centre", "nearest_neighbours_A": "3 S at 2.58", "height_over_the_clean_slab's_outermost_atom_A": 1.82, "most_displaced_atom_of_the_slab": "S, by 0.05 Å", "adatom's_Bader_charge_e": 0.64, "adatom's_Hirshfeld_moment_muB": 4.53, "cell's_moment_muB": 6.0, "highest_filled_and_lowest_empty_level_at_the_sampled_k_points_from_the_vacuum_eV": {"r²SCAN+rVV10": [-4.4, -4.12]}, "atoms_around_the_adatom_A": "Mo 0.00 0.00 0.00; S -1.63 -0.94 -1.77; S 0.00 1.88 -1.77; S 1.63 -0.94 -1.77; Mo -1.61 0.93 -3.33; Mo 1.61 0.93 -3.33; Mo 0.00 -1.86 -3.33; S -3.23 1.87 -1.81; S 0.00 -3.73 -1.81; S 3.24 1.87 -1.81"}, "other site 2": {"energy_over_the_lowest_site_eV": 0.302, "place": "a hexagon's centre", "nearest_neighbours_A": "1 S at 2.27, 1 S at 2.32, 1 S at 2.33", "height_over_the_clean_slab's_outermost_atom_A": 1.23, "most_displaced_atom_of_the_slab": "S, by 0.24 Å", "adatom's_Bader_charge_e": 0.93, "adatom's_Hirshfeld_moment_muB": 2.94, "cell's_moment_muB": 4.0, "highest_filled_and_lowest_empty_level_at_the_sampled_k_points_from_the_vacuum_eV": {"r²SCAN+rVV10": [-4.48, -4.22]}, "atoms_around_the_adatom_A": "Mo 0.00 0.00 0.00; S 1.70 -1.01 -1.10; S -0.12 2.02 -1.13; S -1.81 -0.93 -1.13; Mo 1.53 0.95 -2.70; Mo -0.07 -1.83 -2.70; Mo -1.71 0.98 -2.71; S 3.16 1.90 -1.21; S -0.08 -3.72 -1.21; S -3.34 1.92 -1.22"}, "rearranged structure": {"energy_over_the_lowest_site_eV": -1.074, "nearest_neighbours_A": "1 S at 2.12, 2 S at 2.49, 2 Mo at 2.61", "height_over_the_clean_slab's_outermost_atom_A": 0.28, "most_displaced_atom_of_the_slab": "S, by 2.07 Å, with its neighbours 1 Mo at 2.12 Å", "adatom's_Bader_charge_e": 0.95, "adatom's_Hirshfeld_moment_muB": 0.0, "highest_filled_and_lowest_empty_level_at_the_sampled_k_points_from_the_vacuum_eV": {"r²SCAN+rVV10": [-5.89, -4.85]}, "atoms_around_the_adatom_A": "Mo 0.00 0.00 0.00; S 0.00 1.18 1.76; S -1.55 -1.93 -0.26; S 1.55 -1.93 -0.26; Mo -1.69 -0.16 -1.98; Mo 1.69 -0.16 -1.98; Mo 0.00 2.54 -1.82; S -3.22 0.79 -0.37; S 3.22 0.79 -0.38; Mo 0.00 -2.91 -1.85; S 0.00 0.76 -3.43; S -1.59 3.50 -0.30; S 1.59 3.50 -0.30"}}, "clean_surface": {"band_edges_on_a_Γ_centred_3x3_mesh_from_the_vacuum_eV": {"r²SCAN+rVV10": [-6.05, -4.64], "HSE06+D3(BJ)": [-6.31, -4.5]}, "the_same_at_the_k_points_of_the_adatom's_runs,_which_can_miss_the_edges": {"r²SCAN+rVV10": [-6.05, -4.45], "HSE06+D3(BJ)": [-6.31, -4.27]}}, "free_atom": {"moment_muB": {"r²SCAN+rVV10": 6.0, "rev-vdW-DF2": 6.0, "PBEsol": 6.0, "HSE06+D3(BJ)": 6.0}}, "notes_on_the_results": {"doubts": ["The search met a structure in which the atom has gone beneath the surface, or displaced or reacted with its atoms, and which is 1.07 eV lower in r²SCAN+rVV10. So any barriers are those of a metastable adatom, and the barrier to that structure, which wasn't calculated, may be lower.", "In r²SCAN+rVV10, rev-vdW-DF2, PBEsol and HSE06+D3(BJ) the spin differs between a site and its saddle. The barrier assumes that it changes freely, and a crossing of the two states elsewhere on the path could lie higher."]}, "run_times": ["r²SCAN+rVV10 scan of a sheet's lattice constant in the DFT code (3 atoms): 13 s on 8 vCPUs (AMD EPYC).", "r²SCAN+rVV10 relaxation of a clean slab (48 atoms): 180 s on 16 vCPUs (AMD EPYC).", "search for sites and paths on the learned potential PET-MAD-S v1.6.0 (49 atoms): 73 s on 8 vCPUs (AMD EPYC).", "r²SCAN+rVV10 single points that steer the search in the DFT code, 8 runs (49 atoms): 80 to 392 s each on 16 vCPUs (AMD EPYC, AMD EPYC 9755, Intel Xeon, Intel Xeon 6975P-C, Intel Xeon Platinum 8488C).", "search for sites and paths on the learned potential PET-OMat-S v1.0.0, corrected to the DFT points so far, 5 runs (49 atoms): 104 to 320 s each on 8 vCPUs (AMD EPYC, Intel Xeon).", "r²SCAN+rVV10 points that settle a minimum, and its search for lower states, in the DFT code, 5 runs (49 atoms): 347 to 686 s each on 16 vCPUs (AMD EPYC, AMD EPYC 9755, Intel Xeon, Intel Xeon 6975P-C).", "r²SCAN+rVV10 points that settle a saddle, and its search for lower states, in the DFT code (49 atoms): 308 s on 16 vCPUs (Intel Xeon).", "r²SCAN+rVV10 single point of a clean slab, with the search for lower states, in the DFT code (48 atoms): 331 s on 16 vCPUs (AMD EPYC 9755).", "r²SCAN+rVV10 states of a free atom in the DFT code (1 atoms): 25 s on 8 vCPUs (AMD EPYC).", "r²SCAN+rVV10 single point of a clean slab, for its band edges, in the DFT code (48 atoms): 10 s on 32 vCPUs (AMD EPYC).", "r²SCAN+rVV10 single points for the adatom's vibrations in the DFT code, 2 runs (49 atoms): 134 to 319 s each on 16 vCPUs (AMD EPYC, AMD EPYC 9755).", "rev-vdW-DF2 scan of a sheet's lattice constant in the DFT code (3 atoms): 16 s on 8 vCPUs (AMD EPYC).", "rev-vdW-DF2 relaxation of a clean slab, 2 runs (48 atoms): 27 to 107 s each on 16 vCPUs (AMD EPYC 9755, Intel Xeon Platinum 8488C).", "rev-vdW-DF2 single point of a clean slab, with the search for lower states, in the DFT code (48 atoms): 84 s on 16 vCPUs (Intel Xeon).", "rev-vdW-DF2 states of a free atom in the DFT code (1 atoms): 18 s on 8 vCPUs (AMD EPYC).", "rev-vdW-DF2 points that settle a minimum, and its search for lower states, in the DFT code, 2 runs (49 atoms): 337 to 486 s each on 16 vCPUs (AMD EPYC, Intel Xeon 6975P-C).", "rev-vdW-DF2 points that settle a saddle, and its search for lower states, in the DFT code (49 atoms): 286 s on 16 vCPUs (Intel Xeon).", "PBEsol scan of a sheet's lattice constant in the DFT code (3 atoms): 12 s on 8 vCPUs (AMD EPYC).", "PBEsol relaxation of a clean slab, 2 runs (48 atoms): 10 to 94 s each on 16 vCPUs (AMD EPYC 9755).", "PBEsol single point of a clean slab, with the search for lower states, in the DFT code (48 atoms): 43 s on 16 vCPUs (AMD EPYC 9755).", "PBEsol states of a free atom in the DFT code (1 atoms): 10 s on 8 vCPUs (AMD EPYC).", "PBEsol points that settle a minimum, and its search for lower states, in the DFT code, 2 runs (49 atoms): 347 to 2,114 s each on 16 vCPUs (AMD EPYC 9755, Intel Xeon).", "PBEsol points that settle a saddle, and its search for lower states, in the DFT code (49 atoms): 220 s on 16 vCPUs (AMD EPYC).", "HSE06+D3(BJ) single point of a clean slab, with the search for lower states, in the DFT code (48 atoms): 24 s on one H100.", "HSE06+D3(BJ) states of a free atom in the DFT code (1 atoms): 21 s on 8 vCPUs (AMD EPYC).", "HSE06+D3(BJ) single point of a clean slab, for its band edges, in the DFT code (48 atoms): 8 s on one H100.", "HSE06+D3(BJ) single points, with the search for lower states, in the DFT code (49 atoms): 2,678 s on 32 vCPUs (Intel Xeon)."]}